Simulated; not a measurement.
{"formula": "BaMg2Ag2", "space_group": "I4/mmm", "property": "electric field gradients and quadrupole couplings", "method": {"name": "r²SCAN", "program": "dft", "known_error": "In our tests on 74 crystals, 83 quadrupole couplings of various elements lay typically 10% from the measured ones, and within 25% four times in five, though small ones can be far off."}, "notes": ["The gradients are for atoms at rest. Vzz is the tensor's principal value of largest size. A coupling is the size of eQVzz/h, for the isotope's tabulated quadrupole moment Q (Stone, IAEA, INDC(NDS)-0833, 2021)."], "caution": "Some of these results are doubtful; see the notes after them.", "structure": {"cell": {"a": 4.557, "c": 12.805}, "sites": [["Ba", "2a", 0, 0, 0], ["Mg", "4d", 0, 0.5, 0.25], ["Ag", "4e", 0, 0, 0.3848]], "relaxed_in": "r²SCAN", "starting_structure": "a calculated one from the Open Quantum Materials Database"}, "values": {"sites": {"Ba": {"Vzz_1e21_V_per_m2": 0.93, "asymmetry": 0.0, "isotope": "137Ba", "quadrupole_coupling_size_MHz": 5.3, "highest_NQR_line_MHz": 2.65}, "Mg": {"Vzz_1e21_V_per_m2": -0.1, "asymmetry": 0.0, "Vzz_axis": "along c", "isotope": "25Mg", "quadrupole_coupling_size_MHz": 0.483, "highest_NQR_line_MHz": 0.145}, "Ag": {"Vzz_1e21_V_per_m2": -5.33, "asymmetry": 0.0}}}, "ground_state": {"method": "r²SCAN", "program": "dft", "energy_above_hull_meV_per_atom": 14, "magnetic_order": "none"}, "notes_on_the_results": {"notes": ["At Mg, a coarser mesh of k-points changes the gradient by 32%.", "At Ba and Ag, a coarser mesh of k-points may change the gradient by up to a quarter, or by 0.04 × 10²¹ V/m² where it is small."]}, "run_times": {"this_property": ["r²SCAN single point with electric field gradients, 2 runs (5 atoms): 12 s (1,600 k-points) and 24 s (3,087 k-points) on 4 vCPUs (AMD EPYC)."]}}